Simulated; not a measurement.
{"series": "Conductors on both sides of 2 atomic planes of Mo(110)", "what_changes": "the conductor, and with it the match of the lattices", "about": "These values are gathered from the members' own records, and the series may have further members that aren't given here. A pair of members is compared in the methods that have both. The methods disagree on it if two put it in opposite orders, each by more than any stated margin, and it's otherwise too close to tell if one is within that margin. Signs are counted likewise. A percentage is null where the mean size is within the margin. Agreement between methods doesn't show that they're right.", "quantities": [{"quantity": "the specific resistance at 300 K, in fΩ m²", "methods_and_checks": ["Landauer transmission at zero bias between perfect leads, by plane-wave DFT, with every method on one structure. The value is 1/G − (1/G₁ + 1/G₂)/2, where G₁ and G₂ are the ballistic conductances of the two leads alone. This method missed its lab check. On sharp joins of 27 pairs of elemental metals, the main method differed from the resistances measured in cold, mostly sputtered multilayers by a factor of 1.8 on average, with 16 too high, and several off by over threefold. A magnet counted by a quarter of the sum of its two spins' resistances. Without the 4 pairs that mix most in those samples the mean factor was 1.6. Where two pairs' measurements differ by over 75%, it ordered them rightly 83% of the time. Through a layer of h-BN it was many orders of magnitude under the one measurement, whose transferred sheet may not have been in clean contact. We found no usable measurement for a conducting liner, a residue or a compound's join."], "members": [{"member": "Cu(111)", "note": "10:8:10 cells of Cu:Mo:Cu, with their closest rows 6° apart and strains of up to 1.1%. Other forms, in r²SCAN: 0.513 (0.02 J/m² higher).", "r²SCAN": 0.507, "PBEsol": 0.509, "LAK": 0.518}, {"member": "Ir(111)", "note": "15:14:15 cells of Ir:Mo:Ir, with their closest rows 11° apart and strains of up to 1.4%. The Mo is partly rebuilt, with its atoms 1.0 Å from its crystal's sites on average, and up to 1.6 Å. Other forms, in r²SCAN: 1.68 (0.02 J/m² higher).", "r²SCAN": 1.55, "PBEsol": 1.47, "LAK": 1.69, "PBEsol+SOC": 1.56}, {"member": "Rh(111)", "note": "6:5:6 cells of Rh:Mo:Rh, with their closest rows 19° apart and strains of up to 3.0%. Other forms, in r²SCAN: 1.07 (0.00 J/m² higher).", "r²SCAN": 1.09, "PBEsol": 1.04, "LAK": 1.14}, {"member": "Ru(0001)", "note": "15:14:15 cells of Ru:Mo:Ru, with their closest rows 11° apart and strains of up to 1.8%.", "r²SCAN": 0.997, "PBEsol": 0.96, "LAK": 1.05}, {"member": "W(110)", "note": "4:4:4 cells of W:Mo:W, with their closest rows 0° apart and strains of up to 0.4%.", "r²SCAN": 0.184, "PBEsol": 0.165, "LAK": 0.188, "PBEsol+SOC": 0.274}], "agreement": {"margin": 0.02, "all methods": {"on_each_member's_sign": {"agree": 5, "disagree": 0}, "on_each_pair's_order": {"agree": 10, "disagree": 0}}, "PBEsol against r²SCAN": {"on_each_member's_sign": {"agree": 5, "disagree": 0}, "on_each_pair's_order": {"agree": 10, "disagree": 0}, "mean_difference": -0.0368, "mean_absolute_difference_as_percent_of_the_mean_size": 4.3, "mean_absolute_difference_in_changes_between_members_as_percent_of_their_mean_size": 5.9}, "LAK against r²SCAN": {"on_each_member's_sign": {"agree": 5, "disagree": 0}, "on_each_pair's_order": {"agree": 10, "disagree": 0}, "mean_difference": 0.0516, "mean_absolute_difference_as_percent_of_the_mean_size": 6.0, "mean_absolute_difference_in_changes_between_members_as_percent_of_their_mean_size": 9.5}, "PBEsol+SOC against r²SCAN": {"on_each_member's_sign": {"agree": 2, "disagree": 0}, "on_each_pair's_order": {"agree": 1, "disagree": 0}, "mean_difference": 0.05, "mean_absolute_difference_as_percent_of_the_mean_size": 5.8, "mean_absolute_difference_in_changes_between_members_as_percent_of_their_mean_size": 5.9}}}, {"quantity": "the work of adhesion (the least, where several interfaces were parted), in J/m²", "methods_and_checks": ["Plane-wave DFT, at 0 K, with the other methods as single points. Works of adhesion missed our lab check, on 12 similar pairs, nearly all with Cu. Clean cells at 0 K differed from the measurements, most of which were made hot, by 99% of their size on average (10 too high)."], "members": [{"member": "Cu(111)", "note": "10:8:10 cells of Cu:Mo:Cu, with their closest rows 6° apart and strains of up to 1.1%.", "r²SCAN": 3.48, "PBEsol": 3.72, "RPBE": 2.69}, {"member": "Ir(111)", "note": "15:14:15 cells of Ir:Mo:Ir, with their closest rows 11° apart and strains of up to 1.4%. The Mo is partly rebuilt, with its atoms 1.0 Å from its crystal's sites on average, and up to 1.6 Å.", "r²SCAN": 5.87, "PBEsol": 6.11, "RPBE": 5.04}, {"member": "Rh(111)", "note": "6:5:6 cells of Rh:Mo:Rh, with their closest rows 19° apart and strains of up to 3.0%.", "r²SCAN": 4.73, "PBEsol": 5.0, "RPBE": 3.96}, {"member": "Ru(0001)", "note": "15:14:15 cells of Ru:Mo:Ru, with their closest rows 11° apart and strains of up to 1.8%.", "r²SCAN": 4.95, "PBEsol": 5.22, "RPBE": 4.21}, {"member": "W(110)", "note": "4:4:4 cells of W:Mo:W, with their closest rows 0° apart and strains of up to 0.4%.", "r²SCAN": 6.6, "PBEsol": 6.74, "RPBE": 5.77}], "agreement": {"margin": 0.05, "all methods": {"on_each_member's_sign": {"agree": 5, "disagree": 0}, "on_each_pair's_order": {"agree": 10, "disagree": 0}}, "PBEsol against r²SCAN": {"on_each_member's_sign": {"agree": 5, "disagree": 0}, "on_each_pair's_order": {"agree": 10, "disagree": 0}, "mean_difference": 0.232, "mean_absolute_difference_as_percent_of_the_mean_size": 4.5, "mean_absolute_difference_in_changes_between_members_as_percent_of_their_mean_size": 3.9}, "RPBE against r²SCAN": {"on_each_member's_sign": {"agree": 5, "disagree": 0}, "on_each_pair's_order": {"agree": 10, "disagree": 0}, "mean_difference": -0.792, "mean_absolute_difference_as_percent_of_the_mean_size": 15.5, "mean_absolute_difference_in_changes_between_members_as_percent_of_their_mean_size": 3.3}}}]}